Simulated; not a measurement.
{"formula": "Ca2Pt6As", "space_group": "C2/m", "property": "optical response and colour of a metal", "method": {"name": "r²SCAN", "program": "dft", "known_error": "In our tests on 21 metals, its reflectance near 633 nm missed the measured one by 4 percentage points in the median, but by 19 to 28 in copper, TiN and AuAl₂, and in an earlier test by 38 in VN."}, "notes": ["The spectrum is that of independent particles, without local fields or spin–orbit coupling. The free electrons' damping isn't calculated, but taken as 0.1 eV. The transitions between bands are smeared by 0.1 eV, and their lifetimes, which would smooth peaks and dips, are left out.", "A reflectance is a flat surface's at normal incidence, and the colour is that of its mirror reflection in daylight. They and ε are means over polarisations. The film is free-standing and has that mean ε, and the sunlight is AM1.5G. The sphere is far smaller than the wavelength, and a value for a range is a mean over photon energy.", "The lowest plasmon is taken as the first energy at which ε₁ rises through zero with an ε₂ under 2, or under 5 if that zero is sharp. The strongest peak of energy loss can lie far higher. Over 8 eV ε₁ often grazes zero, so the plasmon can be many eV wide, and another zero could have counted. Its energy hasn't been tested against measurement."], "structure": {"cell": {"a": 9.648, "b": 5.572, "c": 6.233, "beta": 104.18}, "sites": [["Ca", "4i", 0.358, 0, 0.142], ["Pt", "4i", 0.117, 0, 0.6909], ["Pt", "8j", 0.1392, 0.2555, 0.3115], ["As", "2a", 0, 0, 0]], "relaxed_in": "r²SCAN", "starting_structure": "a calculated one from the Alexandria database"}, "values": {"unscreened_plasma_energy_of_free_electrons_eV": 4.01, "least_unscreened_plasma_energy_over_polarisations_eV": 3.48, "polarisation_of_plasmon_and_onset": "in the direction in which the crystal conducts best", "lowest_plasmon_eV": 12.18, "interband_onset_eV": null, "reflectance_percent": {"450 nm": 52, "550 nm": 54, "633 nm": 61, "650 nm": 62}, "permittivity_at_633_nm": {"ε1": -6.7, "ε2": 18}, "interband_ε2": {"0.5 eV": 56, "0.75 eV": 44, "1 eV": 42, "1.25 eV": 39, "1.5 eV": 33, "2 eV": 17, "3 eV": 12, "5 eV": 6.4}, "plasmonic_quality_−ε1/ε2_at_633_nm": 0.37, "colour_CIELAB": {"L*": 79, "a*": 4, "b*": 4, "C*": 5}, "sunlight_absorbed_by_an_opaque_piece_percent": 39, "daylight_through_a_10_nm_film_percent": 27, "width_of_hyperbolic_range_eV": 0.0, "absorption_of_a_small_sphere_in_water_um2_per_um3": {"400 to 700 nm": 18, "700 to 1350 nm": 4.1}, "mean_interband_ε2_from_800_to_2500_nm": 42}, "ground_state": {"method": "r²SCAN", "program": "dft", "energy_above_hull_meV_per_atom": 48, "magnetic_order": "none"}, "notes_on_the_results": {"notes": ["The free electrons' plasma energy is 4.01 eV (4.7 at 38° from a, 3.8 at 23° from c and 3.5 along b). The plasmon is given for light polarised in the direction in which the crystal conducts best. That polarisation's ε₁ first rises through zero at 6.54 eV, but with an ε₂ of 4.7 that is too damped to count as a plasmon. With such a loss a zero counts only if its width is under a fifth of its energy, and this one's width is 4.74 eV. The lowest zero that is sharp, or has little loss, is the plasmon at 12.18 eV.", "For light polarised in the direction in which the crystal conducts best, the ε₂ of the transitions between bands is already over 1 at 0.3 eV, the lowest energy that is looked at, so no onset is given. A clear window, in which it stays under 1 just above the plasmon, is looked for only where the plasmon lies under 5 eV.", "At 633 nm, by axis, ε is −11 + 16i nearly perpendicular to the bc plane, −7.5 + 20i at 5° from c and −1.6 + 19i along b. Depending on the polarisation, the reflectance runs from 54 to 66%, a contrast of 11 points by the unrounded values.", "The absorption of a small sphere of it in water has no strong, clear peak between 0.5 and 5 eV, but rises to 69 μm² per μm³ by 5 eV. The sphere's plasmon needs ε₁ near −3.5 and a small ε₂.", "From 4.65 eV to 6.57 eV, ε₁ is negative for one polarisation and positive for another, and that is the widest of several such stretches. But to count as hyperbolic it has to be larger in size than ε₂ in both, and no such range is 0.05 eV wide. Within that stretch it comes nearest at 5.20 eV, where ε is −1.3 + 5.7i at 46° from a and 0.65 + 6.6i at 32° from c."]}, "run_times": {"this_property": ["r²SCAN single point with independent-particle optics (9 atoms, 384 k-points, 161 bands, k·p interpolation between the k-points): 6.1 min on 4 vCPUs (AMD EPYC)."]}}